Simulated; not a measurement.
{"formula": "LaYCu", "space_group": "I4mm", "property": "optical response and colour of a metal", "method": {"name": "r²SCAN", "program": "dft", "known_error": "In our tests on 21 metals, its reflectance near 633 nm missed the measured one by 4 percentage points in the median, but by 19 to 28 in copper, TiN and AuAl₂, and in an earlier test by 38 in VN."}, "notes": ["The spectrum is that of independent particles, without local fields or spin–orbit coupling. The free electrons' damping isn't calculated, but taken as 0.1 eV. The transitions between bands are smeared by 0.1 eV, and their lifetimes, which would smooth peaks and dips, are left out.", "A reflectance is a flat surface's at normal incidence, and the colour is that of its mirror reflection in daylight. They and ε are means over polarisations. The film is free-standing and has that mean ε, and the sunlight is AM1.5G. The sphere is far smaller than the wavelength, and a value for a range is a mean over photon energy.", "r²SCAN puts the filled d bands of Cu too high, so any transitions from them begin too low, in a true metal by some tenths of an eV. r²SCAN misplaces the f levels of La, so the transitions from or to them are unreliable.", "The lowest plasmon is taken as the first energy at which ε₁ rises through zero with an ε₂ under 2, or under 5 if that zero is sharp. The strongest peak of energy loss can lie far higher. Over 8 eV ε₁ often grazes zero, so the plasmon can be many eV wide, and another zero could have counted. Its energy hasn't been tested against measurement."], "structure": {"cell": {"a": 3.566, "c": 12.899}, "sites": [["La", "2a", 0, 0, 0], ["Y", "2a", 0, 0, 0.2665], ["Cu", "2a", 0, 0, 0.6529]], "relaxed_in": "r²SCAN", "starting_structure": "a calculated one from the Alexandria database"}, "values": {"unscreened_plasma_energy_of_free_electrons_eV": 3.1, "least_unscreened_plasma_energy_over_polarisations_eV": 2.25, "polarisation_of_plasmon_and_onset": "across c", "lowest_plasmon_eV": 11.36, "interband_onset_eV": null, "reflectance_percent": {"450 nm": 56, "550 nm": 57, "633 nm": 60, "650 nm": 61}, "permittivity_at_633_nm": {"ε1": -6.1, "ε2": 15}, "interband_ε2": {"0.5 eV": 64, "0.75 eV": 59, "1 eV": 46, "1.25 eV": 32, "1.5 eV": 29, "2 eV": 15, "3 eV": 8.1, "5 eV": 6.1}, "plasmonic_quality_−ε1/ε2_at_633_nm": 0.4, "colour_CIELAB": {"L*": 80, "a*": 2, "b*": 3, "C*": 3}, "sunlight_absorbed_by_an_opaque_piece_percent": 38, "daylight_through_a_10_nm_film_percent": 30, "width_of_hyperbolic_range_eV": 0.0, "absorption_of_a_small_sphere_in_water_um2_per_um3": {"400 to 700 nm": 23, "700 to 1350 nm": 4.8}, "mean_interband_ε2_from_800_to_2500_nm": 45}, "ground_state": {"method": "r²SCAN", "program": "dft", "energy_above_hull_meV_per_atom": 80, "magnetic_order": "none"}, "notes_on_the_results": {"notes": ["The free electrons' plasma energy is 3.10 eV (3.4 across c and 2.3 along c). The plasmon is given for light polarised across c, where the crystal conducts best. That polarisation's ε₁ first rises through zero at 1.39 eV, but with an ε₂ of 23 that is too damped to count as a plasmon. The lowest zero that is sharp, or has little loss, is the plasmon at 11.36 eV.", "For light polarised across c, the ε₂ of the transitions between bands is already over 1 at 0.3 eV, the lowest energy that is looked at, so no onset is given. A clear window, in which it stays under 1 just above the plasmon, is looked for only where the plasmon lies under 5 eV.", "At 633 nm, by axis, ε is −3.9 + 17i across c and −10 + 12i along c. Depending on the polarisation, it reflects 56% across c and 67% along c, a contrast of 11 points.", "The absorption of a small sphere of it in water has no strong, clear peak between 0.5 and 5 eV, but rises to 79 μm² per μm³ by 5 eV. The sphere's plasmon needs ε₁ near −3.5 and a small ε₂.", "From 0.3 eV, the lowest energy that is looked at, to 1.04 eV, ε₁ is negative for one polarisation and positive for another. But to count as hyperbolic it has to be larger in size than ε₂ in both, and no such range is 0.05 eV wide. Within that stretch it comes nearest at 0.82 eV, where ε is −22 + 51i across c and 26 + 62i along c."]}, "run_times": {"this_property": ["r²SCAN single point with independent-particle optics (3 atoms, 800 k-points, 400-point k-mesh for the optics, 62 bands, k·p interpolation between the k-points): 32 s on 4 vCPUs (AMD EPYC)."]}}